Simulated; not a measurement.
{"formula": "LaPTe", "space_group": "Pnma", "property": "orbital make-up of the electronic states", "method": {"name": "r²SCAN+rVV10, with Löwdin's projections of the states", "program": "our DFT code", "known_error": "In our tests on 61 crystals, our DFT code and VASP agreed within 0.05 eV on a centre and 1 point on a share nine times in ten, but another choice of orbitals often changes a share by 10 to 60% of itself, and typically moves a centre by 0.1 eV, or by 0.3 for an early metal's d and 0.7 for a metal's p."}, "notes": ["Our DFT code projects the states on free atoms' orbitals, made orthogonal by Löwdin's method, and our own script averages over energy, so counts and shares are approximate.", "A shell's centre is the mean energy of the middle 80% of its filled states, over all its element's atoms, and its marks are the means around their 10% and 90% points. Its count includes its share of the bonds, so a formally empty shell has one too.", "Energies are from the valence-band top, and states are counted down to −12 eV, or −17 for La 5d, P 3p, Te 5s and Te 5p. A shell may have gaps between its marks, so its centre is a mean and needn't be a level. Weight in a distant band can pull a mark far out, and the centre too.", "The shares of the highest filled and the lowest empty state are means over any states that are degenerate with them. Those within 0.3 eV can differ, since a flatter band nearby can outweigh that state.", "The rest of the states lies in shells that aren't named, such as most elements' outer s, or in no orbital, as between the atoms. Most metals' empty p shells aren't projected on, so their neighbours' counts and shares take in part of that weight.", "The d shell of La is wide enough to take in part of the neighbours' states, so its weight in the filled states can be too high.", "The f shell of La is empty in the free atom, so its count is mixed in from other states, and its weight in the filled states depends much on the projection.", "r²SCAN puts the empty f levels of La too low, so their share of the lowest empty states can be too high.", "These states are calculated without spin–orbit coupling, which would split Te 5p.", "The remaining notes are on the crystal's structure and ground state.", "Without spin–orbit coupling, a narrow gap in r²SCAN+rVV10 of a compound of Sb, Te, Hg or Tl can be too wide as well as too narrow."], "caution": "The crystal's structure or ground state is in some doubt; see the notes after the results.", "values": {"filled_shells": {"La 5d": {"electrons_per_atom": 2.0, "centre_eV": -2.75, "lower_mark_eV": -9.4, "upper_mark_eV": -0.7}, "La 4f": {"electrons_per_atom": 0.2, "centre_eV": -1.33, "lower_mark_eV": -4.6, "upper_mark_eV": -0.2}, "P 3p": {"electrons_per_atom": 3.5, "centre_eV": -3.37, "lower_mark_eV": -8.4, "upper_mark_eV": -0.9}, "Te 5s": {"electrons_per_atom": 1.7, "centre_eV": -10.26, "lower_mark_eV": -10.7, "upper_mark_eV": -9.5}, "Te 5p": {"electrons_per_atom": 4.5, "centre_eV": -1.91, "lower_mark_eV": -3.5, "upper_mark_eV": -0.6}}, "shares_within_0.3_eV_of_the_valence_band_top_percent": {"Te 5p": 40, "P 3p": 32, "La 5d": 17, "La 4f": 7, "Te 5s": 1, "the rest": 3}, "shares_within_0.3_eV_of_the_conduction_band_bottom_percent": {"P 3p": 46, "La 5d": 21, "La 4f": 7, "Te 5p": 6, "Te 5s": 1, "the rest": 19}, "shares_of_the_highest_filled_state_percent": {"P 3p": 43, "Te 5p": 29, "La 5d": 16, "La 4f": 9, "the rest": 3}, "shares_of_the_lowest_empty_state_percent": {"P 3p": 48, "La 5d": 22, "Te 5p": 8, "La 4f": 5, "Te 5s": 1, "the rest": 16}}, "structure": {"cell": {"a": 6.116, "b": 5.981, "c": 18.394}, "sites": [["La", "4c", 0.0194, 0.25, 0.1192], ["La", "4c", 0.4775, 0.25, 0.863], ["P", "8d", 0.176, 0.0584, 0.5035], ["Te", "4c", 0.0183, 0.25, 0.3088], ["Te", "4c", 0.4807, 0.25, 0.6796]], "relaxed_in": "r²SCAN+rVV10", "starting_structure": "a calculated one from the Alexandria database"}, "ground_state": {"method": "r²SCAN+rVV10", "program": "our DFT code", "energy_above_hull_meV_per_atom": 15, "magnetic_order": "none"}, "notes_on_the_results": {"notes": ["The remaining notes are on the crystal's structure and ground state.", "Learned potentials relaxed some other structures of this formula and put them higher, and DFT didn't calculate them, so one may still be lower."]}, "run_times": {"this_property": ["Our DFT code, r²SCAN+rVV10 single point with density of states (24 atoms, 75 k-points, 270-point k-mesh for the density of states): 1.9 min on 16 vCPUs (AMD EPYC)."]}}